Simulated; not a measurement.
{"molecule": "ReO3H", "what": "How hydridotrioxorhenium ionises, takes up an electron and breaks into ions, in the gas", "formula": "HO3Re", "about": "Each species is calculated as one molecule in vacuum, in its lowest form found. Molecules are chosen to fill series, and some have never been made.", "series": ["The ions of ReO3X, in the gas", "The ions of ReOₙH, in the gas", "Ions by the loss of O from ReO3X, in the gas", "Ions by the loss of O from ReOₙH, in the gas", "Ions by the loss of X from ReO3X, in the gas", "Ions by the loss of H from ReOₙH, in the gas"], "method": {"program": "PySCF 2.15.1, with density fitting. Our own code converges most of its orbitals, by direct minimisation, moves the atoms, and does some of its sums in a faster order.", "structures": "Relaxed in ωB97X-D3(BJ) and def2-TZVP (def2-SVP on C and H past 12 atoms), with core potentials beyond Kr, and with diffuse s and p functions for an anion. Differences of its forces gave the harmonic vibrations. Hirshfeld's charges and spins rest on spherical, spin-restricted Hartree–Fock atoms in their ground configurations, with fractional fillings.", "search": "A neutral's shapes, conformers and spins were searched with the learned potential OrbMol-v2, and then with DFT. Each ion was relaxed in its likely spins, first in def2-SVP, from the neutral's structure, from forms that the potential proposed and, with up to 8 atoms, from stretched and bent ones. It's the lowest form that any start reached, even if its bonds changed. Other isomers weren't searched for, and may lie lower.", "energies": "Differences of single points on those structures, with all electrons and scalar relativity (X2C), in x2c-TZVPPall with diffuse s, p and d functions (on H, x2c-TZVPall with a diffuse s). Each electronic state is the lowest found in ωB97X-D3(BJ), and the other methods start from it. Open shells are unrestricted, and so is a singlet where that was found to lower it. The main method is ωB97M-V, whose VV10 term is added after convergence, and B2GP-PLYP is a double hybrid. Each species has the spin that is lowest in ωB97M-V, unless all three other functionals put another lower. PBE0, and r²SCAN more so, tend to spread a hole or an extra electron too widely, which makes such ions too stable. An anion counts only if it holds its electron, in ωB97M-V and at its own structure, since the energy of one that doesn't depends on the basis.", "CCSD(T)": "On BHandHLYP's determinant of the same state, in x2c-QZVPPall with diffuse s to f functions (on H, x2c-TZVPPall with diffuse s and p). The empty orbitals are cut to the natural ones with fillings over about 10⁻⁴, and MP2 adds the rest. The valence is correlated, with the outer core of groups 1 to 12 and the filled d shell of groups 13 and 14. It isn't extrapolated to a complete basis.", "shared_terms": "Every method's value includes the same spin–orbit shift, from two-component X2C with Boettger's screening, in a split-valence basis, with 30% exact and 70% non-collinear Slater exchange, whose spin part is scaled where a transition metal's spin would otherwise change. In tests that scaling itself lowered a state by up to 0.14 eV (2% of an ionisation energy), and which states had it isn't recorded. The shift can also miss much of a degenerate level's lowering, which matters most in small radicals of heavy metals. Adiabatic values and thresholds are for 0 K, with the same unscaled zero-point energies. Vertical ones have none. An affinity is positive where the anion lies below the neutral.", "neutrals_whose_search_was_refined_in_PBE0-D3(BJ)_in_dft": ["ReO3H", "ReO3"]}, "checks_against_measurements": ["On 24 measured vertical ionisation energies of transition metals' compounds (d⁰ and d¹⁰ halides and oxides, metallocenes and two carbonyls), ωB97M-V is off by a mean of 0.22 eV (2.3%), which passes the limit of 5% that was set beforehand, as do its trends. It had no case like this one, so this counts as unchecked.", "On 23 measured adiabatic ionisation energies of transition metals' compounds (small oxides, carbonyls, Cp compounds and three monofluorides), ωB97M-V is off by a mean of 0.22 eV (2.9%), which passes the limit of 5% that was set beforehand, as do its trends. It had no case like this one, so this counts as unchecked.", "On 36 measured adiabatic electron affinities of transition metals' compounds (mostly oxides and carbonyls, with only two halides), ωB97M-V is off by a mean of 0.20 eV (9.8%), which passes the limit of 12% that was set beforehand, as do its trends. It had no case like this one, so this counts as unchecked.", "On 14 measured vertical detachment energies (two thirds of them of metal halides' closed-shell anions), ωB97M-V is off by a mean of 0.13 eV (2.7%), but that is too few to judge. It gave no value for 1 more. Its mean signed error is -2.0%, and its largest is 0.22 eV. Its differences between related molecules are 17% off, and 5 of the 5 that are clearly not zero have the right sign. The other methods' mean errors are PBE0-D3(BJ) 11.1% on 14, r²SCAN-D4 15.0% on 14, B2GP-PLYP-D3(BJ) 5.4% on 14, CCSD(T) 1.2% on 14.", "On 16 measured thresholds of dissociative ionisation (of halomethanes, three hydrides and three carbonyls), ωB97M-V is off by a mean of 0.25 eV (2.1%), which passes the limit of 3% that was set beforehand, as do its trends. It had no case like this one, so this counts as unchecked.", "Vertical affinities and the other thresholds have no check of their own."], "check_of_the_search": "120 of these molecules, of up to 25 atoms, were drawn at random and calculated again from other starts, with twice the search. Of 63 main-group ones, 59 kept their ionisation energies and adiabatic affinity within 0.05 eV (about 0.5% of an ionisation energy), and in 1 a value changed by over 0.2 eV or only one search found the ion. Of 57 with a transition metal, 54 kept their ionisation energies and adiabatic affinity within 0.05 eV (about 0.5% of an ionisation energy), and in none a value changed by over 0.2 eV or only one search found the ion.", "check_in_a_second_code": "Psi4 1.11 repeated ωB97M-V's single points for 56 small molecules drawn at random, from its own first guess and with no search for the electronic state. Of 99 adiabatic ionisation energies and affinities, 88 agree within 0.02 eV (about 0.2% of an ionisation energy, or 1% of an affinity), and 9 differ by over 0.1 eV. In 8 of those Psi4's total energies are the higher, as they would be if it stopped in a higher state. The median difference is 0.3 meV. ", "doubts": ["Some of these results are doubtful; see the notes after them."], "ionisation": {"vertical_ionisation_energy": {"eV": {"ωB97M-V": 12.53, "PBE0-D3(BJ)": 12.33, "r²SCAN-D4": 12.15, "B2GP-PLYP-D3(BJ)": 12.84, "CCSD(T)": 12.5}, "agreement": "They agree on its sign, and span 0.69 eV (6% of ωB97M-V's).", "of_which_eV": {"spin–orbit": -0.01}}, "adiabatic_ionisation_energy": {"the_ion_is": "rearranged", "eV": {"ωB97M-V": 9.76, "PBE0-D3(BJ)": 9.78, "r²SCAN-D4": 9.89, "B2GP-PLYP-D3(BJ)": 9.97, "CCSD(T)": 9.89}, "agreement": "They agree on its sign, and span 0.21 eV (2% of ωB97M-V's).", "of_which_eV": {"zero-point": 0.04, "spin–orbit": 0.0}}, "the_ion's_relaxation_from_the_neutral's_structure_in_ωB97M-V_eV": -2.82, "the_orbital_that_is_emptied_in_ωB97M-V": {"percent_on": {"O 2p": 98}, "rms_radius_Å": 1.6, "without_that_electron_it_is_a": "doublet"}, "notes": ["ReO3H⁺ has 1 stretched or broken Re–H bond (2.67 Å) and 1 new O–H contact at a bonding distance (0.97 Å).", "A spectrum is unlikely to show the adiabatic value, since that form is so unlike the neutral, and a barrier may lie between them.", "In the search's def2-SVP, the lowest form with the neutral's bonds is a doublet 2.6 eV higher, which may not be a minimum."]}, "attachment": {"vertical_electron_affinity": {"eV": {"ωB97M-V": 1.52, "PBE0-D3(BJ)": 1.42, "r²SCAN-D4": 1.24, "B2GP-PLYP-D3(BJ)": 1.03, "CCSD(T)": 1.17}, "agreement": "They agree on its sign, and span 0.49 eV (32% of ωB97M-V's).", "of_which_eV": {"spin–orbit": 0.16}}, "adiabatic_electron_affinity": {"eV": {"ωB97M-V": 1.82, "PBE0-D3(BJ)": 1.71, "r²SCAN-D4": 1.59, "B2GP-PLYP-D3(BJ)": 1.47, "CCSD(T)": 1.62}, "agreement": "They agree on its sign, and span 0.35 eV (19% of ωB97M-V's).", "of_which_eV": {"zero-point": 0.07, "spin–orbit": 0.01}}, "anion's_vertical_detachment_energy": {"eV": {"ωB97M-V": 2.29, "PBE0-D3(BJ)": 2.17, "r²SCAN-D4": 1.96, "B2GP-PLYP-D3(BJ)": 1.67, "CCSD(T)": 1.84}, "agreement": "They agree on its sign, and span 0.62 eV (27% of ωB97M-V's).", "of_which_eV": {"spin–orbit": 0.05}}, "the_ion's_relaxation_from_the_neutral's_structure_in_ωB97M-V_eV": -0.38, "the_extra_electron's_orbital_in_the_relaxed_anion_in_ωB97M-V": {"percent_on": {"Re 5d": 53, "O 2p": 43, "beyond the free atoms' filled and partly filled shells": 4}, "rms_radius_Å": 1.5, "without_that_electron_it_is_a": "singlet"}}, "breaking": {"a_threshold_is": "The least energy that an electron has to bring, for two parts at rest in their lowest forms. An ion can appear later than that, since no barrier or rate of breaking is calculated, and attachment happens only at the molecule's resonances, which aren't calculated either. A negative threshold means that the step gives out energy. To break a bond into neutrals or an ion pair, an electron usually has to excite the molecule first, which can take several eV more than the energy given. Only the breaks that are listed were calculated, and another, such as one within a ligand or the loss of H2 or HX, may need less.", "breaks": [{"parts": [{"species": "ReO2H", "name": "hydridodioxorhenium", "spins": {"ReO2H": "triplet", "ReO2H⁺": "doublet", "ReO2H⁻": "doublet"}, "in_ωB97M-V_eV": {"adiabatic ionisation energy": 9.49, "adiabatic electron affinity": 2.59}}, {"species": "O", "name": "oxygen atom", "spins": {"O": "triplet", "O⁺": "quartet", "O⁻": "doublet"}, "in_ωB97M-V_eV": {"adiabatic ionisation energy": 13.79, "adiabatic electron affinity": 1.47}}], "thresholds": [{"bond dissociation energy at 0 K": "ReO3H → ReO2H + O", "eV": {"ωB97M-V": 6.48, "PBE0-D3(BJ)": 6.56, "r²SCAN-D4": 6.98, "B2GP-PLYP-D3(BJ)": 6.95, "CCSD(T)": 6.72}, "agreement": "They agree on its sign, and span 0.50 eV (8% of ωB97M-V's).", "of_which_eV": {"zero-point": -0.15, "spin–orbit": -0.01}}, {"dissociative ionisation": "e⁻ + ReO3H → ReO2H⁺ + O + 2 e⁻", "eV": {"ωB97M-V": 15.97, "PBE0-D3(BJ)": 15.96, "r²SCAN-D4": 16.25, "B2GP-PLYP-D3(BJ)": 16.05, "CCSD(T)": 16.02}, "agreement": "They agree on its sign, and span 0.29 eV (2% of ωB97M-V's).", "of_which_eV": {"zero-point": -0.1, "spin–orbit": -0.01}, "dissociation_energy_of_ReO3H⁺_into_these_in_ωB97M-V_eV": 6.21}, {"dissociative ionisation": "e⁻ + ReO3H → ReO2H + O⁺ + 2 e⁻", "eV": {"ωB97M-V": 20.27, "PBE0-D3(BJ)": 20.39, "r²SCAN-D4": 20.67, "B2GP-PLYP-D3(BJ)": 20.6, "CCSD(T)": 20.23}, "agreement": "They agree on its sign, and span 0.44 eV (2% of ωB97M-V's).", "of_which_eV": {"zero-point": -0.15, "spin–orbit": -0.01}, "dissociation_energy_of_ReO3H⁺_into_these_in_ωB97M-V_eV": 10.51}, {"dissociative attachment": "e⁻ + ReO3H → ReO2H⁻ + O", "eV": {"ωB97M-V": 3.89, "PBE0-D3(BJ)": 4.14, "r²SCAN-D4": 4.6, "B2GP-PLYP-D3(BJ)": 4.49, "CCSD(T)": 4.2}, "agreement": "They agree on its sign, and span 0.71 eV (18% of ωB97M-V's).", "of_which_eV": {"zero-point": -0.16, "spin–orbit": -0.03}, "dissociation_energy_of_ReO3H⁻_into_these_in_ωB97M-V_eV": 5.7}, {"dissociative attachment": "e⁻ + ReO3H → ReO2H + O⁻", "eV": {"ωB97M-V": 5.01, "PBE0-D3(BJ)": 5.19, "r²SCAN-D4": 5.49, "B2GP-PLYP-D3(BJ)": 5.58, "CCSD(T)": 5.33}, "agreement": "They agree on its sign, and span 0.57 eV (11% of ωB97M-V's).", "of_which_eV": {"zero-point": -0.15, "spin–orbit": -0.01}, "dissociation_energy_of_ReO3H⁻_into_these_in_ωB97M-V_eV": 6.83}, {"ion pair": "e⁻ + ReO3H → ReO2H⁺ + O⁻ + e⁻", "eV": {"ωB97M-V": 14.5, "PBE0-D3(BJ)": 14.6, "r²SCAN-D4": 14.76, "B2GP-PLYP-D3(BJ)": 14.67, "CCSD(T)": 14.62}, "agreement": "They agree on its sign, and span 0.26 eV (2% of ωB97M-V's).", "of_which_eV": {"zero-point": -0.1, "spin–orbit": -0.01}}]}, {"parts": [{"species": "ReO3", "name": "rhenium trioxide", "spins": {"ReO3": "doublet", "ReO3⁺": "singlet", "ReO3⁻": "singlet"}, "in_ωB97M-V_eV": {"adiabatic ionisation energy": 10.75, "adiabatic electron affinity": 3.61}}, {"species": "H", "name": "hydrogen atom", "spins": {"H": "doublet", "H⁺": "singlet", "H⁻": "singlet"}, "in_ωB97M-V_eV": {"adiabatic ionisation energy": 13.45, "adiabatic electron affinity": 0.76}}], "thresholds": [{"bond dissociation energy at 0 K": "ReO3H → ReO3 + H", "eV": {"ωB97M-V": 3.44, "PBE0-D3(BJ)": 3.38, "r²SCAN-D4": 3.45, "B2GP-PLYP-D3(BJ)": 3.48, "CCSD(T)": 3.47}, "agreement": "They agree on its sign, and span 0.10 eV (3% of ωB97M-V's).", "of_which_eV": {"zero-point": -0.23, "spin–orbit": 0.02}}, {"dissociative ionisation": "e⁻ + ReO3H → ReO3⁺ + H + 2 e⁻", "eV": {"ωB97M-V": 14.19, "PBE0-D3(BJ)": 13.98, "r²SCAN-D4": 13.92, "B2GP-PLYP-D3(BJ)": 13.69, "CCSD(T)": 13.87}, "agreement": "They agree on its sign, and span 0.50 eV (4% of ωB97M-V's).", "of_which_eV": {"zero-point": -0.21, "spin–orbit": -0.01}, "dissociation_energy_of_ReO3H⁺_into_these_in_ωB97M-V_eV": 4.43}, {"dissociative ionisation": "e⁻ + ReO3H → ReO3 + H⁺ + 2 e⁻", "eV": {"ωB97M-V": 16.89, "PBE0-D3(BJ)": 17.02, "r²SCAN-D4": 17.06, "B2GP-PLYP-D3(BJ)": 17.06, "CCSD(T)": 17.07}, "agreement": "They agree on its sign, and span 0.18 eV (1% of ωB97M-V's).", "of_which_eV": {"zero-point": -0.23, "spin–orbit": 0.02}, "dissociation_energy_of_ReO3H⁺_into_these_in_ωB97M-V_eV": 7.13}, {"dissociative attachment": "e⁻ + ReO3H → ReO3⁻ + H", "eV": {"ωB97M-V": -0.17, "PBE0-D3(BJ)": 0.0, "r²SCAN-D4": 0.22, "B2GP-PLYP-D3(BJ)": 0.1, "CCSD(T)": -0.03}, "agreement": "They disagree on its sign, and span 0.39 eV (229% of ωB97M-V's).", "of_which_eV": {"zero-point": -0.25, "spin–orbit": 0.01}, "dissociation_energy_of_ReO3H⁻_into_these_in_ωB97M-V_eV": 1.64}, {"dissociative attachment": "e⁻ + ReO3H → ReO3 + H⁻", "eV": {"ωB97M-V": 2.68, "PBE0-D3(BJ)": 2.8, "r²SCAN-D4": 2.78, "B2GP-PLYP-D3(BJ)": 2.97, "CCSD(T)": 2.74}, "agreement": "They agree on its sign, and span 0.29 eV (11% of ωB97M-V's).", "of_which_eV": {"zero-point": -0.23, "spin–orbit": 0.02}, "dissociation_energy_of_ReO3H⁻_into_these_in_ωB97M-V_eV": 4.49}, {"ion pair": "e⁻ + ReO3H → ReO3⁻ + H⁺ + e⁻", "eV": {"ωB97M-V": 13.28, "PBE0-D3(BJ)": 13.63, "r²SCAN-D4": 13.82, "B2GP-PLYP-D3(BJ)": 13.67, "CCSD(T)": 13.57}, "agreement": "They agree on its sign, and span 0.54 eV (4% of ωB97M-V's).", "of_which_eV": {"zero-point": -0.25, "spin–orbit": 0.01}}]}], "notes": ["In ωB97M-V the lowest dissociative ionisation here is e⁻ + ReO3H → ReO3⁺ + H + 2 e⁻, at 14.19 eV. It's the lowest in the other methods too.", "In ωB97M-V the lowest dissociative attachment here is e⁻ + ReO3H → ReO3⁻ + H, at -0.17 eV. It's the lowest in the other methods too."]}, "structures": [{"species": "ReO3H", "spin": "singlet", "in_ωB97X-D3(BJ)": {"parts": [{"part": "Re", "count": 1, "Hirshfeld_charge_e": 0.84}, {"part": "O", "count": 3, "distances_Å": {"Re–O": 1.69}, "Hirshfeld_charge_e": -0.28}, {"part": "H", "count": 1, "distances_Å": {"Re–H": 1.67}, "Hirshfeld_charge_e": -0.01}], "angles_degrees": {"H–Re–O": [105], "O–Re–O": [114]}, "zero_point_energy_eV": 0.482, "harmonic_wavenumbers_cm⁻¹": "249 338 340 730 730 1048 1048 1103 2186", "atoms_Å": "Re 0.000 0.000 0.000; O -0.091 -1.125 -1.257; O -1.448 0.823 0.285; O 0.729 -0.601 1.401; H 1.051 1.172 -0.556"}}, {"species": "ReO3H⁺", "spin": "doublet", "⟨S²⟩_in_ωB97M-V": 0.75, "starts_relaxed": {"by the learned potential": 22, "by DFT": 10}, "in_ωB97X-D3(BJ)": {"parts": [{"part": "Re", "count": 1, "Hirshfeld_charge_e": 1.17, "Hirshfeld_spin": 0.91}, {"part": "O", "count": 2, "distances_Å": {"Re–O": 1.657}, "Hirshfeld_charge_e": -0.13, "Hirshfeld_spin": 0.04}, {"part": "O", "count": 1, "distances_Å": {"Re–O": 1.796}, "Hirshfeld_charge_e": -0.19, "Hirshfeld_spin": 0.02}, {"part": "H", "count": 1, "distances_Å": {"Re–H": 2.667}, "Hirshfeld_charge_e": 0.28, "Hirshfeld_spin": 0.0}], "angles_degrees": {"H–Re–O": [11, 110, 120], "O–Re–O": [110, 116, 120]}, "zero_point_energy_eV": 0.526, "harmonic_wavenumbers_cm⁻¹": "148 213 248 366 602 878 1096 1147 3781", "atoms_Å": "Re 0.000 0.000 0.000; O 0.115 -0.762 -1.466; O -1.363 0.942 0.039; O 1.472 0.690 0.764; H 2.357 1.068 0.645"}}, {"species": "ReO3H⁻", "spin": "doublet", "⟨S²⟩_in_ωB97M-V": 0.76, "starts_relaxed": {"by the learned potential": 22, "by DFT": 9}, "in_ωB97X-D3(BJ)": {"parts": [{"part": "Re", "count": 1, "Hirshfeld_charge_e": 0.46, "Hirshfeld_spin": 0.58}, {"part": "O", "count": 2, "distances_Å": {"Re–O": 1.732}, "Hirshfeld_charge_e": -0.45, "Hirshfeld_spin": 0.04}, {"part": "O", "count": 1, "distances_Å": {"Re–O": 1.774}, "Hirshfeld_charge_e": -0.48, "Hirshfeld_spin": 0.33}, {"part": "H", "count": 1, "distances_Å": {"Re–H": 1.667}, "Hirshfeld_charge_e": -0.09, "Hirshfeld_spin": 0.01}], "angles_degrees": {"H–Re–O": [96, 105], "O–Re–O": [111, 124]}, "zero_point_energy_eV": 0.413, "harmonic_wavenumbers_cm⁻¹": "190 226 252 375 700 885 914 1003 2123", "atoms_Å": "Re 0.000 0.000 0.000; O 0.011 -1.085 -1.350; O -1.289 1.102 0.351; O 0.570 -0.809 1.473; H 1.349 0.959 -0.198"}}], "notes_on_the_results": {"doubts": ["ωB97M-V is 0.46 eV from CCSD(T) for the anion's vertical detachment energy, so the main value is unsure.", "CCSD(T) is unsure, since its triples move it by 0.69 eV for e⁻ + ReO3H → ReO2H + O⁺ + 2 e⁻ (and over 0.6 eV for 2 more thresholds).", "The singlet of ReO2H lies too close to its triplet to be sure of its spin.", "In the reference determinant of B2GP-PLYP-D3(BJ), ReO3H⁺ at the neutral's structure is a mixture of spins (⟨S²⟩ is 0.97, against 0.75 for a pure doublet), which makes B2GP-PLYP-D3(BJ) less sure."]}, "run_times": ["ωB97X-D3(BJ) relaxations of a neutral species, with its vibrations, and its single points in four functionals and with spin–orbit coupling, and its ions at that structure, its Hartree–Fock orbitals and its dipole in small fields, in PySCF, 5 runs (1 to 5 atoms): 6 to 672 s each on 4 vCPUs (AMD EPYC).", "CCSD(T) in a quadruple-zeta basis, in PySCF, 12 runs (4 to 5 atoms): 87 to 773 s each on 16 vCPUs (AMD EPYC, Intel Xeon).", "search over the ions' shapes, conformers and spins, with the learned potential OrbMol-v2, 3 runs (4 to 5 atoms): 20 to 27 s each on 4 vCPUs (AMD EPYC).", "ωB97X-D3(BJ) relaxations of a cation, with its vibrations, and its single points in four functionals and with spin–orbit coupling, in PySCF, 5 runs (1 to 5 atoms): 4 to 482 s each on 4 vCPUs (AMD EPYC).", "ωB97X-D3(BJ) relaxations of an anion, with its vibrations, and its single points in four functionals and with spin–orbit coupling, in PySCF, 5 runs (1 to 5 atoms): 4 to 502 s each on 4 vCPUs (AMD EPYC).", "search over shapes, conformers and spins, with the learned potential OrbMol-v2 (4 atoms): 15 s on 4 vCPUs (Intel Xeon).", "CCSD(T) in a quadruple-zeta basis, in PySCF, 6 runs (4 atoms): 179 to 407 s each on 8 vCPUs (AMD EPYC).", "CCSD(T) in a quadruple-zeta basis, in PySCF, 6 runs (1 atoms): 4 to 10 s each on 4 vCPUs (AMD EPYC)."]}